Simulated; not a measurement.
{"material": "amorphous Si₆₇La₃₃ oxide", "family": "silicate glasses and oxynitrides", "design": {"base": "Si", "second": "La", "second_percent": 33, "third": null, "third_percent": 0, "fourth": null, "fourth_percent": 0, "nitrogen": 0}, "nominal_atomic_percent": {"La": 11.64, "O": 64.73, "Si": 23.63}, "method": "One cell of this glass, which learned potentials quenched from the melt and DFT then relaxed. One cell's values scatter about the glass's. Springs kept the hot anions from pairing. So fast a quench leaves more disorder than a real glass has, and the composition may really crystallise or unmix. VASP then calculated the cells in r²SCAN+rVV10 at one k-point, without spin. A cell counts as relaxed if no force is over 0.15 eV/Å. A learned potential proposes how the ions follow a strain or a field, and directions in which it slides are pinned. That can leave one cell's modulus a fifth too high. The moduli are Voigt's averages, an upper bound. Neighbours are counted within 1.32 times the cation's usual distance to its three nearest anions, and their means are over the cations. The mean bond length averages each kind of bond's median. The formation energy is from the elements' crystals and molecules, whose runs had their own cutoff and k-meshes, with no correction. The electrons' responses are plain r²SCAN's. The spectrum is of independent electrons on a finer mesh, with the empty bands raised by HSE06's shift. Tauc's line is fitted where α is 30,000 to 200,000 per cm, and no gap is given where it ends well below the cells' lowest transitions. The index is at 633 nm, from ε∞ in a finite field, with that spectrum's dispersion.", "check_against_measurements": {"summary": "Against measurements on dense films and bulk glasses of oxides and oxynitrides, this method's mean error, and its root-mean-square error in a change, were: density 1% low and 5% (45 cases); Young's modulus 18% low and 21% (29 cases); index 1% high and 3% (34 cases); dielectric constant κ 3% low and 37% (76 cases); Tauc gap 13% low and 23% (31 cases, and 1 with no value). Over amorphous materials of all sorts, they were 1% high and 2% for 50 bond lengths, and 1% high and 13% for 53 coordination numbers. No formation energy or thermal conductivity was compared.", "properties": {"density": {"bar": "met", "least_change_taken_as_resolved": "12%"}, "Young's modulus": {"bar": "missed, with an error in a change of 21% (23% among films), against a bar of 11% and 64% for predicting no change", "least_change_taken_as_resolved": "26%"}, "refractive index": {"bar": "missed, with an error in a change of 4.1% among films, against a bar of 3.5% and 19% for predicting no change", "least_change_taken_as_resolved": "7%"}, "dielectric constant κ": {"bar": "missed, with an error in a change of 37% (45% among films), against a bar of 15% and 90% for predicting no change", "least_change_taken_as_resolved": "57%"}, "Tauc gap": {"bar": "missed, with an error in a change of 23%, against a bar of 9% and 39% for predicting no change", "least_change_taken_as_resolved": "26%"}, "mean bond length": {"bar": "missed, with an error in a change of 2.7% among films, against a bar of 2% and 22% for predicting no change", "least_change_taken_as_resolved": "4%"}, "mean coordination number": {"bar": "missed, with an error in a change of 13% (15% among films), against a bar of 10% and 69% for predicting no change", "least_change_taken_as_resolved": "17%"}}}, "known_limit": "In the comparison with measurements, five of nine films with much La or Zr had a calculated κ of 1.6 to 1.8 times the measured one, though two of LaLuO₃ had a third too little. So a rise in κ that comes from adding either may not be real.", "atoms_in_the_cell": {"La": 12, "O": 66, "Si": 24}, "density_g_per_cm3": 3.945, "youngs_modulus_gpa": 85.033, "mean_coordination": 5.111, "mean_bond_length_angstrom": 2.054, "formation_energy_ev_per_atom": -3.296, "static_dielectric_constant": 9.618, "refractive_index": 1.709, "tauc_gap_ev": 6.901, "bulk_modulus_gpa": 57.407, "shear_modulus_gpa": 33.928, "electronic_dielectric_constant": 2.878, "hse06_gap_between_levels_at_gamma_ev": 6.041, "failures": [], "structure_from_the_learned_potential": {"cubic_cell_side_angstrom": 11.263, "positions_angstrom": {"La": [[3.832, 9.476, 8.949], [1.873, 6.881, 2.908], [8.164, 9.311, 8.547], [6.795, 6.427, 4.98], [8.436, 2.62, 9.194], [2.655, 6.864, 6.593], [9.766, 5.76, 7.228], [6.32, 7.834, 0.337], [1.367, 6.239, 10.231], [6.19, 0.491, 5.878], [8.803, 2.195, 2.464], [5.426, 1.342, 0.8]], "O": [[3.772, 4.449, 10.307], [0.849, 10.498, 4.055], [7.826, 0.811, 0.873], [3.427, 6.617, 8.935], [3.316, 8.0, 4.418], [6.017, 4.992, 3.493], [8.711, 4.928, 9.358], [9.867, 11.125, 5.129], [7.768, 5.885, 1.728], [3.969, 4.359, 7.701], [2.253, 0.842, 2.435], [9.804, 2.645, 0.034], [7.74, 4.428, 6.151], [2.794, 5.423, 4.71], [7.501, 9.752, 11.019], [3.385, 10.717, 4.401], [4.452, 1.732, 7.627], [3.693, 8.784, 11.239], [8.184, 7.309, 10.413], [10.081, 10.69, 0.284], [10.548, 6.703, 9.398], [1.943, 2.673, 7.92], [0.568, 1.302, 5.759], [4.225, 0.344, 9.996], [5.881, 8.26, 8.96], [9.161, 6.317, 5.006], [0.799, 3.827, 5.254], [2.678, 5.484, 1.144], [0.356, 1.137, 10.159], [6.617, 8.327, 2.616], [5.465, 10.81, 2.317], [7.759, 1.897, 6.947], [10.142, 8.338, 7.33], [10.496, 3.319, 7.771], [1.302, 7.819, 0.712], [7.829, 9.96, 6.234], [5.341, 5.404, 0.965], [7.189, 2.21, 4.492], [5.567, 9.483, 4.675], [0.426, 7.236, 4.786], [0.073, 2.078, 3.36], [3.295, 2.935, 5.647], [1.478, 10.266, 11.025], [9.649, 4.267, 2.626], [5.944, 11.036, 8.133], [1.504, 8.297, 8.327], [8.632, 0.273, 9.579], [4.061, 3.073, 1.228], [9.44, 8.738, 4.272], [3.749, 9.298, 6.62], [10.244, 6.839, 2.656], [5.168, 6.779, 6.737], [5.867, 5.645, 9.046], [6.15, 2.061, 9.733], [7.669, 10.595, 3.758], [10.919, 10.018, 9.134], [0.662, 3.728, 9.95], [9.585, 2.793, 5.107], [7.635, 7.051, 7.44], [10.006, 5.694, 0.378], [0.669, 10.136, 6.68], [2.407, 9.515, 2.208], [2.325, 3.346, 3.219], [6.925, 3.301, 1.556], [1.091, 5.211, 7.851], [1.037, 2.665, 0.985]], "Si": [[2.236, 10.728, 3.267], [0.178, 9.099, 7.864], [4.298, 5.254, 9.021], [10.173, 7.289, 4.249], [6.145, 6.928, 8.033], [2.25, 9.114, 0.613], [8.487, 11.029, 11.116], [8.024, 2.922, 5.698], [0.083, 2.544, 10.946], [2.365, 3.904, 4.727], [0.048, 10.841, 10.48], [0.703, 3.685, 8.272], [5.246, 1.01, 8.934], [8.716, 10.012, 4.899], [3.392, 2.908, 7.27], [11.145, 2.532, 4.961], [3.971, 9.316, 5.039], [3.913, 4.553, 0.695], [6.312, 9.786, 3.179], [1.449, 2.245, 2.457], [0.189, 11.022, 5.443], [9.277, 6.154, 10.237], [9.408, 5.632, 1.886], [6.509, 4.785, 1.996]]}}, "structure_relaxed_by_dft": {"cubic_cell_side_angstrom": 11.266, "positions_angstrom": {"La": [[3.825, 9.473, 8.961], [1.9, 6.878, 2.916], [8.163, 9.316, 8.551], [6.787, 6.435, 4.972], [8.446, 2.611, 9.202], [2.645, 6.865, 6.6], [9.751, 5.76, 7.221], [6.34, 7.828, 0.353], [1.356, 6.237, 10.239], [6.202, 0.501, 5.878], [8.801, 2.194, 2.482], [5.424, 1.331, 0.798]], "O": [[3.756, 4.452, 10.305], [0.848, 10.498, 4.06], [7.829, 0.807, 0.892], [3.415, 6.625, 8.937], [3.335, 8.011, 4.418], [6.004, 5.003, 3.489], [8.709, 4.92, 9.359], [9.866, 11.152, 5.124], [7.76, 5.883, 1.716], [3.964, 4.36, 7.698], [2.249, 0.841, 2.435], [9.814, 2.637, 0.032], [7.757, 4.444, 6.148], [2.812, 5.43, 4.718], [7.502, 9.747, 11.044], [3.391, 10.732, 4.408], [4.455, 1.73, 7.628], [3.689, 8.756, 11.245], [8.188, 7.308, 10.408], [10.09, 10.689, 0.307], [10.552, 6.696, 9.388], [1.941, 2.666, 7.918], [0.581, 1.315, 5.75], [4.239, 0.335, 9.996], [5.881, 8.266, 8.969], [9.156, 6.345, 5.003], [0.804, 3.843, 5.238], [2.657, 5.467, 1.145], [0.365, 1.13, 10.16], [6.616, 8.302, 2.652], [5.464, 10.781, 2.299], [7.772, 1.911, 6.962], [10.139, 8.334, 7.331], [10.499, 3.318, 7.756], [1.295, 7.812, 0.725], [7.841, 9.954, 6.233], [5.33, 5.401, 0.957], [7.195, 2.21, 4.506], [5.572, 9.501, 4.691], [0.436, 7.227, 4.778], [0.071, 2.089, 3.349], [3.298, 2.93, 5.641], [1.484, 10.261, 11.031], [9.641, 4.271, 2.633], [5.967, 11.047, 8.126], [1.504, 8.306, 8.329], [8.635, 0.26, 9.599], [4.058, 3.065, 1.225], [9.47, 8.762, 4.261], [3.742, 9.315, 6.634], [10.226, 6.853, 2.646], [5.165, 6.791, 6.738], [5.858, 5.65, 9.05], [6.158, 2.065, 9.734], [7.67, 10.594, 3.755], [10.908, 10.009, 9.152], [0.659, 3.733, 9.94], [9.592, 2.798, 5.11], [7.639, 7.054, 7.447], [10.011, 5.692, 0.373], [0.647, 10.155, 6.693], [2.417, 9.518, 2.212], [2.331, 3.354, 3.212], [6.924, 3.298, 1.56], [1.096, 5.215, 7.833], [1.053, 2.671, 0.975]], "Si": [[2.238, 10.732, 3.272], [0.168, 9.105, 7.872], [4.288, 5.257, 9.021], [10.182, 7.304, 4.24], [6.143, 6.934, 8.037], [2.249, 9.105, 0.622], [8.494, 11.022, 11.141], [8.038, 2.93, 5.708], [0.093, 2.544, 10.943], [2.375, 3.909, 4.721], [0.047, 10.839, 10.492], [0.705, 3.688, 8.26], [5.256, 1.01, 8.931], [8.728, 10.023, 4.896], [3.392, 2.904, 7.264], [11.152, 2.543, 4.953], [3.975, 9.331, 5.054], [3.901, 4.546, 0.689], [6.314, 9.779, 3.189], [1.453, 2.252, 2.449], [0.187, 11.038, 5.445], [9.281, 6.15, 10.234], [9.406, 5.636, 1.882], [6.5, 4.786, 1.991]]}}, "run_times": ["melt and quench on the learned potential PET-MAD-S 1.6 (with VASP's single points, to correct its pressure), 6 runs (102 atoms): 5,631 to 14,073 s each on 4 vCPUs (AMD EPYC).", "r²SCAN+rVV10 relaxation in VASP, 6 runs (102 atoms): 323 to 3,874 s each on 16 vCPUs (AMD EPYC, Intel Xeon).", "r²SCAN response to a field in VASP, 4 runs (102 atoms): 1,627 to 2,665 s each on 16 vCPUs (AMD EPYC, Intel Xeon).", "r²SCAN+rVV10 force constants in VASP, 4 runs (102 atoms): 712 to 2,065 s each on 16 vCPUs (AMD EPYC, Intel Xeon).", "r²SCAN+rVV10 elastic constants in VASP, 6 runs (102 atoms): 995 to 2,264 s each on 16 vCPUs (AMD EPYC, Intel Xeon).", "HSE06 levels in VASP, 4 runs (102 atoms): 183 to 311 s each on 16 vCPUs (AMD EPYC).", "r²SCAN optical spectrum in VASP, 4 runs (102 atoms): 774 to 1,125 s each on 16 vCPUs (AMD EPYC, Intel Xeon).", "r²SCAN response to a field in VASP (again, by damped steps, as the Born charges had missed their sum rule) (102 atoms): 2,260 s on 16 vCPUs (AMD EPYC)."]}